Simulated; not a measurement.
{"title": "Selective deposition: binding and first reactions of SiMe₃(NMe₂) [(dimethylamino)trimethylsilane] on amorphous Al₂O₃ with 7.2 OH per nm²", "notation": "A star marks what is bound to the surface. Me is methyl and NMe₂ is dimethylamido.", "series": [{"series": "Selective deposition: SiMe₃(NMe₂) [(dimethylamino)trimethylsilane] on each surface", "what_changes": "the surface"}, {"series": "Selective deposition: each inhibitor on amorphous Al₂O₃ with 7.2 OH per nm²", "what_changes": "the inhibitor"}], "method": {"slab": "The slab was cut from a glass that the learned potential PET-MAD-S 1.6 quenched from the melt, and that r²SCAN+rVV10 relaxed to zero stress. Its lower part is held, and carries three split water molecules. That potential placed the water, and annealed the slab, and r²SCAN+rVV10 then chose among several forms. For this record DFT relaxed all but the 52 held atoms of the slab's 111 (Al₃₆H₁₄O₆₁), in a periodic cell of 10.36 by 10.70 Å at 90° (1.11 nm²) that is 32.5 Å high.", "dft": "Plane-wave PAW DFT, with a cutoff of 540 eV (around which the plane waves fade out), the Γ point alone, Gaussian smearing of 0.01 eV and a dipole correction. Each gas is one molecule in a box, at the same cutoff. Structures were converged on r²SCAN+rVV10's own forces, to 0.03 eV/Å unless a doubt says otherwise, by our optimiser, in which a learned potential only chooses the next point. Each energy is then a single point with a search for lower electronic states, magnetic ones included. The values in HSE06-D3(BJ), optB88-vdW, rev-vdW-DF2 and ωB97M-V are such single points on r²SCAN+rVV10's structures, and not those methods' own minima or saddles.", "search_for_poses": "Poses of the whole molecule were proposed by the learned potential PET-MAD-S 1.6.0 and another learned potential, from 240 starts and by brief heating. DFT relaxed 6 of the lowest. The bound state is the lowest that stayed whole, of those and of the reactions' own starts, and a lower one may exist.", "search_for_reactions": "The sorts of reaction were chosen by rule, from the molecule's groups and the face's sites. Each was searched with the potential PET-MAD (PET-MAD-S 1.6, learned from r²SCAN without spin), with D3(BJ) added, from many docked starts at a few sites of each kind and from the lowest poses, by climbing from half-made bonds and by driving them. A second search with a learned potential proposed further paths. DFT followed the likeliest paths of the likeliest sorts, going by their tops and by how firmly their products are held. A product is its own path's, and a lower one may lie at another site. A saddle has a negative curvature in DFT, and was followed down on both sides. No barrier was searched for between the gas, the bound state and a path's own start. A lower path, or another reaction altogether, may exist.", "warnings": "The optimiser's points go through the program's interface for dynamics, which can warn of a trajectory's energy whenever the search jumps to an unrelated structure. A real change of electronic state at a given structure shows against its single point, and is then listed as a doubt.", "states": "All of these are r²SCAN+rVV10's, unless a key names another method. An atom's number is its place in the cell, and a bonded neighbour is any atom within about 1.3 times the sum of the covalent radii, which at a saddle can be a mere contact. Energies count from the surface before the step, with any arriving gas far away. An imaginary wavenumber is from DFT's curvature along a direction that the optimiser's model gave, so its size is a lower limit. A slab's gap and edges are those of the whole thin slab at its k-points, surface states and underside included, so they aren't the material's own. Where a molecule has no bound empty level, its LUMO is a state of its box. The dipole is the whole cell's, and is positive where its positive end is on top. Lists of vibrations hold the other atoms still, and so can give a smaller imaginary one. Positions are those of the molecule and the atoms that hold it, with the vacuum along +z."}, "known_errors": ["This method's transition states missed our check against measurements: r²SCAN+rVV10 put 18 of 19, mostly of small molecules on silicon and metals, lower against the gas than experiments do, and was off by 0.38 eV on average (76% of their mean size, or 3.7 decades in a rate at 250 °C), and rev-vdW-DF2 by 0.30 eV (59%). A second check judged r²SCAN+rVV10's mean errors by pass marks that we fixed beforehand. Its measurements are mostly of small molecules, and its desorptions mostly of weakly bound ones, near 200 K. The 55 free-energy barriers to desorption from metals were 22% off, mostly too high, which passes, but is no better than guessing one value for all (rev-vdW-DF2 was 30% off, mostly too low, and misses). Without Au and Ag r²SCAN+rVV10's error is 32%, which would miss. The 31 on bare oxides and graphite were 18% off, which passes (rev-vdW-DF2 was 29% off, and misses). The 20 prefactors of desorption were 1.5 decades off, mostly too high, which only just passes, but is no better than guessing one value for all. The 16 free-energy barriers to a first reaction on metals were 26% off, mostly too low, which misses (rev-vdW-DF2 was 26% off, mostly too low, and misses). The 14 free-energy barriers to a layer's decomposition on metals were 51% off, mostly too high, which misses, and is no better than guessing one value for all (rev-vdW-DF2 was 50% off, and misses). The worst was four times too high, in a perfect layer that left its fragments no free site, and 3 more layers gave no value. The 10 chances that a precursor reacts at a collision were 4.2 decades off, too high in 8, which misses, and is no better than guessing one value for all (rev-vdW-DF2 was 4.0 decades off, too high in 8, and misses). About half of those references are our estimates from the dose that saturates a face, whereas the calculation is for its best site. The 12 chances that H₂ or CH₄ reacts at a collision with a metal were 1.6 decades off, too high in 12, which passes (rev-vdW-DF2 was 1.0 decades off, too high in 10, and passes). The 43 full layers' densities were 27% off, which misses. On metals the outcome was right for 42 of 43 molecules that react on heating, and 18 of 27 that leave whole, which misses. Another 5 of its slowest cases hadn't ended. No rate was checked for a precursor of Mo, Ru or Hf, on a native oxide, or for any precursor on a layer.", "In r²SCAN+rVV10, 39 bound states moved by 0.02 eV on average (1% of the binding), and by 0.2 eV at most. The tops of 34 fastest reactions moved by 0.11 eV (11% of the barrier): four were lower by 0.1 to 0.5 eV, and three were higher, the worst by 0.8 and 1.2 eV. Once a slower reaction's top fell by 0.5 eV, which made it the fastest. Both searches share their potentials and their rules for sites, so they can miss the same path.", "Outside the rates, energies are electronic ones, extrapolated to no smearing, with no zero-point, thermal or entropy terms and no spin–orbit coupling. They hold for this slab and coverage, and the slab's size wasn't varied for this case.", "The face is one ideal slab, without steps, defects or impurities other than any that its description names, and it carries one such molecule in each cell.", "These are calculated steps on ideal slabs, and no forecast of whether or where a film grows, even where the methods agree. A rule that we built on such steps called 22 of 50 published cases of selective deposition rightly (44%), where always saying “no selectivity” gets 25.", "The Al₂O₃ slab isn't in its lowest form. The values here count from the slab as it was prepared, unless they say otherwise."], "doubts": ["This is one patch of 1.1 nm² of one glass, whose sites differ from each other and from other patches'."], "binding": {"value": {"quantity": "adsorption energy, which is negative where it binds. With its sign turned it's the barrier to desorption, if none lies in the way of adsorption", "eV": {"r²SCAN+rVV10": -1.18, "HSE06-D3(BJ)": -1.15, "optB88-vdW": -1.27, "rev-vdW-DF2": -1.04, "ωB97M-V": -1.3}, "agreement": "The slab's 5 methods with dispersion agree on the sign, and span 0.26 eV, or 22% of r²SCAN+rVV10's value."}, "relaxed_poses_above_the_lowest_in_r²SCAN+rVV10_eV": "0.00, 0.02, 0.02, 0.12, 0.13, 0.13. These are the relaxations' own energies, before any search for a lower magnetic state.", "held_by": "1 bond between its N and the face's Al", "shortest_distances_Å": {"its N to the face's Al": 2.11}, "its_most_stretched_bond": "Si–N, by 6%", "states": {"the surface alone": {"bonded_neighbours_Å": {"Al89": "O90 1.82, O81 1.85, O71 1.85, O56 1.88, O78 1.93"}, "bader_charges_e": {"Al89": 2.59}, "gap_eV": {"r²SCAN+rVV10": 4.59, "HSE06-D3(BJ)": 5.68}, "band_edges_from_the_vacuum_eV": {"r²SCAN+rVV10": {"highest_filled": -6.72, "lowest_empty": -2.14}, "HSE06-D3(BJ)": {"highest_filled": -7.6, "lowest_empty": -1.92}}, "dipole_e_Å": -0.24}, "the free molecule": {"bonded_neighbours_Å": {"Si112": "N126 1.73, C113 1.87, C117 1.87, C121 1.88", "C125": "H128 1.09, H129 1.10, H130 1.10, N126 1.45", "N126": "C125 1.45, C127 1.45, Si112 1.73"}, "bader_charges_e": {"Si112": 3.02, "C125": 0.4, "N126": -1.51}, "homo_lumo_gap_eV": {"r²SCAN+rVV10": 4.76, "HSE06-D3(BJ)": 5.12}}, "the bound molecule": {"bonded_neighbours_Å": {"Al89": "O90 1.83, O71 1.86, O81 1.89, O78 1.98, O56 2.34, N126 2.11", "Si112": "N126 1.84, C113 1.85, C117 1.86, C121 1.87", "C125": "H128 1.09, H129 1.09, H130 1.09, N126 1.49", "N126": "C125 1.49, C127 1.49, Si112 1.84, Al89 2.11"}, "bader_charges_e": {"Al89": 2.59, "Si112": 2.98, "C125": 0.3, "N126": -1.53, "sum over the atoms from the gas": 0.01}, "gap_eV": {"r²SCAN+rVV10": 4.64, "HSE06-D3(BJ)": 5.7}, "dipole_e_Å": 0.25}}, "vibrations": {"method": "r²SCAN+rVV10, harmonic, with imaginary wavenumbers written as negative", "moving_atoms": "C5H16NOSi", "zero_point_energy_less_the_reactants_eV": 0.13, "wavenumbers_per_cm": [3855, 3143, 3130, 3123, 3118, 3112, 3092, 3091, 3088, 3081, 3077, 3018, 3016, 3015, 3006, 3001, 1527, 1515, 1499, 1483, 1471, 1462, 1458, 1453, 1449, 1448, 1436, 1426, 1290, 1283, 1275, 1250, 1197, 1127, 1118, 1025, 904, 874, 864, 862, 800, 793, 766, 708, 697, 689, 672, 604, 599, 473, 374, 368, 362, 337, 328, 291, 271, 262, 255, 236, 231, 225, 202, 190, 168, 160, 150, 115, 97, 81, 59, 43]}, "positions_Å": "O56 8.60 5.97 13.51; O71 8.88 6.80 15.96; O78 6.45 7.13 14.90; O81 6.00 4.68 14.92; Al89 7.52 5.60 15.56; O90 8.61 4.13 15.44; Si112 7.91 5.95 18.93; C113 9.66 5.42 18.63; H114 10.13 5.97 17.82; H115 10.22 5.58 19.56; H116 9.70 4.36 18.38; C117 7.66 7.77 19.19; H118 8.48 8.15 19.82; H119 6.73 7.96 19.73; H120 7.65 8.35 18.27; C121 7.31 5.10 20.49; H122 6.24 5.22 20.67; H123 7.83 5.56 21.33; H124 7.54 4.03 20.51; C125 6.52 3.98 17.77; N126 6.82 5.42 17.54; C127 5.52 6.16 17.65; H128 7.45 3.42 17.88; H129 5.95 3.60 16.92; H130 5.92 3.85 18.67; H131 5.63 7.20 17.36; H132 5.13 6.11 18.68; H133 4.78 5.69 17.00"}, "reactions": [{"sort": "exchange of its NMe₂ with the face's O–H", "equation": "O–H* + SiMe₃(NMe₂) → O–SiMe₃* + HNMe₂", "reacting_bonds": {"where_the_path's_search_began": "at an OH bonded to two Al, with that group's own hydrogen", "bonds_to_form": ["H101–N126", "Si112–O100"], "bonds_to_break": ["O100–H101"], "bonds_free_to_break_or_stay": ["Si112–N126"]}, "outcome": "One saddle was found on the path. DFT relaxed another start at this site to a minimum with the by-product still adsorbed, and that gives the products on the surface. No way to it was joined.", "doubts": ["Some of these results are doubtful; see the notes after them."], "values": [{"quantity": "barrier, from the bound molecule to the highest saddle", "eV": {"r²SCAN+rVV10": 0.79, "HSE06-D3(BJ)": 0.78, "optB88-vdW": 0.76, "rev-vdW-DF2": 0.74, "ωB97M-V": 0.87}, "agreement": "The slab's 5 methods with dispersion span 0.13 eV, or 16% of r²SCAN+rVV10's value."}, {"quantity": "energy of the highest saddle, from the reactants apart", "eV": {"r²SCAN+rVV10": -0.39, "HSE06-D3(BJ)": -0.37, "optB88-vdW": -0.51, "rev-vdW-DF2": -0.3, "ωB97M-V": -0.43}, "agreement": "The slab's 5 methods with dispersion agree on the sign, and span 0.21 eV, or 54% of r²SCAN+rVV10's value."}, {"quantity": "reaction energy with all the products on the surface, from the reactants apart", "eV": {"r²SCAN+rVV10": -1.89, "HSE06-D3(BJ)": -1.98, "optB88-vdW": -2.04, "rev-vdW-DF2": -1.77, "ωB97M-V": -1.88}, "agreement": "The slab's 5 methods with dispersion agree on the sign, and span 0.27 eV, or 14% of r²SCAN+rVV10's value."}, {"quantity": "reaction energy with the by-product in the gas, from the reactants apart", "eV": {"r²SCAN+rVV10": -1.04, "HSE06-D3(BJ)": -1.12, "optB88-vdW": -1.1, "rev-vdW-DF2": -0.95, "ωB97M-V": -1.07}, "agreement": "The slab's 5 methods with dispersion agree on the sign, and span 0.17 eV, or 16% of r²SCAN+rVV10's value."}, {"quantity": "desorption energy of the by-product, which includes the surface's relaxation afterwards, with no barrier searched for", "eV": {"r²SCAN+rVV10": 0.86, "HSE06-D3(BJ)": 0.86, "optB88-vdW": 0.94, "rev-vdW-DF2": 0.82, "ωB97M-V": 0.81}, "agreement": "The slab's 5 methods with dispersion agree on the sign, and span 0.13 eV, or 15% of r²SCAN+rVV10's value."}], "states": [{"state": "the path's start", "is": "a minimum", "energy_eV": -1.05, "lengths_Å": {"H101–N126": 1.7, "Si112–O100": 4.02, "O100–H101": 1.01, "Si112–N126": 1.78}, "bonded_neighbours_Å": {"O100": "H101 1.01, Al84 1.81, Al75 1.86", "H101": "O100 1.01", "Si112": "N126 1.78, C117 1.86, C113 1.86, C121 1.87", "N126": "C127 1.47, C125 1.47, Si112 1.78"}, "bader_charges_e": {"O100": -1.56, "H101": 0.63, "Si112": 3.0, "N126": -1.46, "sum over the atoms from the gas": 0.06}, "gap_eV": {"r²SCAN+rVV10": 4.02, "HSE06-D3(BJ)": 4.91}, "dipole_e_Å": -0.03}, {"state": "the saddle", "is": "a saddle", "energy_eV": -0.39, "lengths_Å": {"H101–N126": 1.04, "Si112–O100": 2.71, "O100–H101": 1.99, "Si112–N126": 1.88}, "angles_deg": {"O100–H101–N126": 124, "Si112–N126–H101": 103, "H101–O100–Si112": 57, "N126–Si112–O100": 70}, "imaginary_wavenumber_per_cm": 66, "bonded_neighbours_Å": {"O100": "Al84 1.76, Al75 1.78", "H101": "N126 1.04", "Si112": "C113 1.86, C117 1.86, C121 1.88, N126 1.88", "N126": "H101 1.04, C125 1.48, C127 1.48, Si112 1.88"}, "bader_charges_e": {"O100": -1.66, "H101": 0.51, "Si112": 2.97, "N126": -1.35}, "gap_eV": {"r²SCAN+rVV10": 4.61, "HSE06-D3(BJ)": 5.51}, "dipole_e_Å": 0.69}, {"state": "the path's end", "is": "a minimum", "energy_eV": -0.45, "lengths_Å": {"H101–N126": 1.04, "Si112–O100": 2.0, "O100–H101": 2.27, "Si112–N126": 1.94}, "bonded_neighbours_Å": {"O100": "Al84 1.80, Al75 1.83, Si112 2.00", "H101": "N126 1.04", "Si112": "C113 1.88, C117 1.89, C121 1.94, N126 1.94, O100 2.00", "N126": "H101 1.04, C127 1.48, C125 1.48, Si112 1.94"}, "bader_charges_e": {"O100": -1.69, "H101": 0.49, "Si112": 3.0, "N126": -1.3}, "gap_eV": {"r²SCAN+rVV10": 4.1, "HSE06-D3(BJ)": 4.93}, "dipole_e_Å": 0.17}, {"state": "the surface after the step", "is": "a minimum", "lengths_Å": {"Si112–O100": 1.68}, "bonded_neighbours_Å": {"O100": "Si112 1.68, Al84 1.83, Al75 1.91", "Si112": "O100 1.68, C113 1.86, C121 1.86, C117 1.86"}, "bader_charges_e": {"O100": -1.72, "Si112": 3.04}, "gap_eV": {"r²SCAN+rVV10": 4.63, "HSE06-D3(BJ)": 5.71}, "band_edges_from_the_vacuum_eV": {"r²SCAN+rVV10": {"highest_filled": -6.65, "lowest_empty": -2.02}, "HSE06-D3(BJ)": {"highest_filled": -7.51, "lowest_empty": -1.79}}, "dipole_e_Å": -0.17}, {"state": "the leaving gas", "is": "a molecule of C₂H₇N", "lengths_Å": {"H101–N126": 1.01}, "bonded_neighbours_Å": {"H101": "N126 1.01", "N126": "H101 1.01, C127 1.45, C125 1.45"}, "bader_charges_e": {"H101": 0.34, "N126": -1.03}, "homo_lumo_gap_eV": {"r²SCAN+rVV10": 5.14, "HSE06-D3(BJ)": 5.59}}, {"state": "the products together on the surface", "bonded_neighbours_Å": {"O100": "Si112 1.68, Al84 1.84, Al75 1.90", "H101": "N126 1.03", "Si112": "O100 1.68, C121 1.86, C113 1.86, C117 1.86", "N126": "H101 1.03, C127 1.46, C125 1.46"}, "bader_charges_e": {"O100": -1.72, "H101": 0.43, "Si112": 3.04, "N126": -1.12}, "gap_eV": {"r²SCAN+rVV10": 4.0, "HSE06-D3(BJ)": 4.95}, "dipole_e_Å": -0.12}], "vibrations_at_its_top": {"method": "r²SCAN+rVV10, harmonic, with imaginary wavenumbers written as negative", "moving_atoms": "C5H17NO2Si", "zero_point_energy_less_the_reactants_eV": 0.15, "wavenumbers_per_cm": [3876, 3164, 3144, 3137, 3134, 3119, 3113, 3112, 3107, 3100, 3094, 3085, 3047, 3029, 3019, 3017, 3012, 1518, 1502, 1497, 1481, 1469, 1459, 1458, 1454, 1451, 1447, 1442, 1437, 1428, 1290, 1280, 1275, 1271, 1253, 1135, 1108, 1049, 1017, 919, 874, 859, 857, 789, 747, 742, 735, 720, 692, 648, 624, 611, 560, 560, 451, 339, 322, 305, 288, 277, 266, 249, 236, 222, 204, 193, 183, 177, 172, 159, 153, 120, 93, 84, 45, 37, 28, -65]}, "positions_Å": {"the saddle": "Al75 8.97 2.48 15.92; Al84 8.04 0.07 15.72; O100 7.57 1.56 16.53; H101 8.44 1.76 18.31; Si112 6.16 2.04 18.79; C113 6.18 3.73 18.04; H114 7.20 4.06 17.82; H115 5.65 3.72 17.08; H116 5.71 4.47 18.69; C117 5.25 0.68 17.92; H118 4.33 0.41 18.45; H119 5.84 -0.22 17.78; H120 4.99 1.06 16.93; C121 5.42 2.17 20.52; H122 5.48 1.24 21.09; H123 4.36 2.39 20.40; H124 5.85 2.98 21.12; C125 8.56 2.57 20.17; N126 7.95 1.63 19.21; C127 8.17 0.22 19.63; H128 8.33 3.59 19.87; H129 9.64 2.43 20.15; H130 8.18 2.38 21.17; H131 7.90 -0.44 18.82; H132 7.58 0.02 20.52; H133 9.23 0.09 19.86", "the surface after the step": "Al75 9.16 2.49 15.88; Al84 8.12 -0.04 15.67; O100 7.65 1.52 16.52; Si112 6.81 1.78 17.95; C113 6.62 3.61 18.15; H114 7.59 4.11 18.16; H115 6.02 4.03 17.34; H116 6.12 3.85 19.10; C117 5.15 0.93 17.79; H118 4.58 1.01 18.72; H119 5.27 -0.14 17.58; H120 4.56 1.39 16.99; C121 7.79 1.04 19.35; H122 7.76 -0.06 19.32; H123 7.38 1.35 20.32; H124 8.83 1.37 19.29"}, "notes_on_the_results": {"doubts": ["At the saddle none of the step's own bonds is clearly forming or breaking: each is either well beyond a bond's length or little changed by the unstable mode, in which H101 moves most. So it's either a very loose saddle or that of another motion on the way, such as a group's turning. Values that rest on it are this path's, and a better path may lie lower."]}}, {"sort": "scission of its Si–NMe₂ bond", "equation": "SiMe₃(NMe₂) → SiMe₃* + NMe₂*", "reacting_bonds": {"where_the_path's_search_began": "with the molecule's Si brought to an OH bonded to two Al, and its N to an Al atom bonded to five O, across the bond between those", "bonds_to_form": ["Si112–O71", "N126–Al89"], "bonds_to_break": ["Si112–N126"], "bonds_free_to_break_or_stay": ["O71–Al89"]}, "outcome": "One saddle was found on the path.", "values": [{"quantity": "barrier, from the bound molecule to the highest saddle", "eV": {"r²SCAN+rVV10": 1.39, "HSE06-D3(BJ)": 1.39, "optB88-vdW": 1.31, "rev-vdW-DF2": 1.33, "ωB97M-V": 1.4}, "agreement": "The slab's 5 methods with dispersion span 0.09 eV, or 6% of r²SCAN+rVV10's value."}, {"quantity": "energy of the highest saddle, from the reactants apart", "eV": {"r²SCAN+rVV10": 0.2, "HSE06-D3(BJ)": 0.24, "optB88-vdW": 0.04, "rev-vdW-DF2": 0.29, "ωB97M-V": 0.1}, "agreement": "The slab's 5 methods with dispersion agree on the sign, and span 0.25 eV, or 125% of r²SCAN+rVV10's value."}, {"quantity": "reaction energy with all the products on the surface, from the reactants apart", "eV": {"r²SCAN+rVV10": 0.02, "HSE06-D3(BJ)": 0.01, "optB88-vdW": -0.19, "rev-vdW-DF2": 0.08, "ωB97M-V": -0.09}, "agreement": "The slab's 5 methods with dispersion disagree on the sign, and span 0.27 eV."}], "states": [{"state": "the saddle", "is": "a saddle", "energy_eV": 0.21, "lengths_Å": {"Si112–O71": 1.87, "N126–Al89": 1.87, "Si112–N126": 2.71, "O71–Al89": 2.12}, "angles_deg": {"N126–Si112–O71": 68, "Al89–O71–Si112": 105, "Si112–N126–Al89": 85, "O71–Al89–N126": 83}, "imaginary_wavenumber_per_cm": 122, "bonded_neighbours_Å": {"O71": "H102 1.02, Si112 1.87, Al88 2.02, Al89 2.12", "Al89": "O90 1.84, O81 1.85, O78 1.95, O71 2.12, O56 2.39, N126 1.87", "Si112": "O71 1.87, C117 1.87, C121 1.87, C113 1.87", "N126": "C127 1.45, C125 1.45, Al89 1.87"}, "bader_charges_e": {"O71": -1.57, "Al89": 2.58, "Si112": 2.95, "N126": -1.39, "sum over the atoms from the gas": 0.02}, "gap_eV": {"r²SCAN+rVV10": 2.96, "HSE06-D3(BJ)": 3.82}, "dipole_e_Å": -0.06, "other_bonds_since_the_reactants": "O56–Al89 parted"}, {"state": "the path's end", "is": "a minimum", "energy_eV": 0.02, "lengths_Å": {"Si112–O71": 1.78, "N126–Al89": 1.82, "Si112–N126": 3.49, "O71–Al89": 2.37}, "bonded_neighbours_Å": {"O71": "H102 1.03, Si112 1.78, Al88 2.06, Al89 2.37", "Al89": "N126 1.82, O90 1.82, O81 1.83, O78 1.96, O71 2.37", "Si112": "O71 1.78, C121 1.85, C113 1.85, C117 1.87", "N126": "C127 1.43, C125 1.44, Al89 1.82"}, "bader_charges_e": {"O71": -1.57, "Al89": 2.58, "Si112": 3.0, "N126": -1.44, "sum over the atoms from the gas": 0.03}, "gap_eV": {"r²SCAN+rVV10": 2.48, "HSE06-D3(BJ)": 3.39}, "dipole_e_Å": -0.05, "other_bonds_since_the_reactants": "O56–Al89 parted"}]}], "rates": {"about": "Rates are by transition-state theory, from each named method's energies on r²SCAN+rVV10's structures, with a value for each temperature. The spread is the range of the methods' logarithms. rev-vdW-DF2 and optB88-vdW are close kin, so their agreement shows little. Gases are ideal, with their translation, rigid rotation, symmetry number and spin. Calculated vibrations are r²SCAN+rVV10's harmonic ones, of the whole molecule and of the surface's light atoms that it engages. A small imaginary one counts as real, and any under 50 cm⁻¹ is raised to that. Estimated vibrations come from a rule of ours, which turns a gas's rigid motions into soft vibrations and is fitted to calculated ones, so their prefactors are only typical ones. On 919 calculated states, most of them outside that fit, it misses the free energy's thermal part by 12% on average (about 13-fold in a rate at 280 °C), and by far more with bulky ligands, so it's shifted to match a like calculated state where there is one. Every site is taken to cover 0.2 nm², to match the calculated one, to ignore its neighbours and to trap each molecule that strikes it while it's empty. Desorption follows from that by detailed balance. “At once” marks a constant over kT/h, about 10¹³ s⁻¹, where this theory fails and no spread is given. A reaction's rate is how fast an unreacted site is converted for good, if that were its only reaction. A product can fall back until its by-product leaves, or until a further step uses it up, which is assumed to take a second. Only the time that a site spends unreacted is counted, so a rate can exceed that step's. The rate includes the wait for a molecule, so it can't exceed the collisions, and methods that all reach that limit may still differ on the barrier. Tunnelling, other conformers and a weakly bound molecule's free gliding are left out, so the spread isn't the whole error. These are single steps on an ideal face, and not rates of growth.", "celsius": [150, 250, 350, 450], "gas_pressure_Pa": 10, "log10_collisions_with_a_site_per_second": [4.4, 4.3, 4.3, 4.3], "the_whole_molecule": {"vibrations": "calculated", "entropy_of_adsorption_J_per_mol_K_at_250_C_and_1_bar": -229, "desorption": {"log10_prefactor_per_second_at_250_C": 20.1, "arrhenius_activation_energy_eV_at_250_C": {"r²SCAN+rVV10": 1.03, "rev-vdW-DF2": 0.88, "optB88-vdW": 1.12, "HSE06-D3(BJ)": 1.0, "ωB97M-V": 1.14}, "log10_rate_constant_per_second": {"r²SCAN+rVV10": [7.9, 10.2, 11.8, 12.9], "rev-vdW-DF2": [9.6, 11.6, 12.9, "at once"], "optB88-vdW": [6.8, 9.4, 11.1, 12.3], "HSE06-D3(BJ)": [8.2, 10.5, 12.0, 13.1], "ωB97M-V": [6.4, 9.1, 10.8, 12.1], "spread": [3.2, 2.5, 2.1, null]}}, "log10_share_of_sites_taken_if_it_did_not_react": {"r²SCAN+rVV10": [-3.5, -5.9, -7.5, -8.6], "rev-vdW-DF2": [-5.2, -7.3, -8.6, -9.6], "optB88-vdW": [-2.4, -5.0, -6.8, -8.0], "HSE06-D3(BJ)": [-3.8, -6.2, -7.7, -8.8], "ωB97M-V": [-2.1, -4.7, -6.5, -7.8], "spread": [3.1, 2.6, 2.1, 1.8]}}, "reactions": [{"equation": "O–H* + SiMe₃(NMe₂) → O–SiMe₃* + HNMe₂", "vibrations": "calculated", "over_its_transition_state_from_the_bound_molecule": {"log10_prefactor_per_second_at_250_C": 13.1, "arrhenius_activation_energy_eV_at_250_C": {"r²SCAN+rVV10": 0.8, "rev-vdW-DF2": 0.75, "optB88-vdW": 0.77, "HSE06-D3(BJ)": 0.8, "ωB97M-V": 0.88}, "log10_rate_constant_per_second": {"r²SCAN+rVV10": [3.5, 5.4, 6.6, 7.5], "rev-vdW-DF2": [4.2, 5.9, 7.0, 7.9], "optB88-vdW": [3.9, 5.7, 6.9, 7.7], "HSE06-D3(BJ)": [3.6, 5.5, 6.7, 7.6], "ωB97M-V": [2.6, 4.6, 6.0, 7.0], "spread": [1.6, 1.3, 1.0, 0.9]}}, "log10_reverse_rate_constant_per_second": {"r²SCAN+rVV10": [-6.3, -2.8, -0.5, 1.3], "rev-vdW-DF2": [-5.9, -2.5, -0.2, 1.5], "optB88-vdW": [-6.6, -3.0, -0.6, 1.1], "HSE06-D3(BJ)": [-7.5, -3.8, -1.3, 0.5], "ωB97M-V": [-5.7, -2.3, 0.0, 1.6], "spread": [1.8, 1.5, 1.3, 1.1]}, "desorption_of_its_by_product": {"log10_prefactor_per_second_at_250_C": 17.3, "arrhenius_activation_energy_eV_at_250_C": {"r²SCAN+rVV10": 0.74, "rev-vdW-DF2": 0.7, "optB88-vdW": 0.82, "HSE06-D3(BJ)": 0.74, "ωB97M-V": 0.69}, "log10_rate_constant_per_second": {"r²SCAN+rVV10": [8.5, 10.2, 11.3, 12.1], "rev-vdW-DF2": [8.9, 10.5, 11.6, 12.3], "optB88-vdW": [7.5, 9.4, 10.6, 11.5], "HSE06-D3(BJ)": [8.4, 10.1, 11.3, 12.1], "ωB97M-V": [9.0, 10.6, 11.7, 12.4], "spread": [1.5, 1.2, 1.1, 0.9]}}, "log10_chance_that_a_colliding_molecule_reacts_before_it_leaves": {"r²SCAN+rVV10": [-4.3, -4.8, -5.2, -5.4], "rev-vdW-DF2": [-5.4, -5.7, -5.9, -6.0], "optB88-vdW": [-2.9, -3.7, -4.2, -4.6], "HSE06-D3(BJ)": [-4.6, -5.0, -5.3, -5.5], "ωB97M-V": [-3.8, -4.5, -4.8, -5.1], "spread": [2.5, 2.0, 1.7, 1.4]}, "log10_rate_per_site_per_second_if_it_were_the_only_reaction": {"r²SCAN+rVV10": [0.1, -0.5, -0.9, -1.1], "rev-vdW-DF2": [-1.0, -1.4, -1.6, -1.8], "optB88-vdW": [1.5, 0.6, 0.1, -0.3], "HSE06-D3(BJ)": [-0.2, -0.7, -1.1, -1.3], "ωB97M-V": [0.5, -0.1, -0.6, -0.9], "spread": [2.5, 2.0, 1.7, 1.5]}}, {"equation": "SiMe₃(NMe₂) → SiMe₃* + NMe₂*", "note": "By r²SCAN+rVV10 at 150 °C its product mostly falls back, so its rate rests on the assumed further step, and would be higher if that is quicker.", "vibrations": "calculated and estimated", "over_its_transition_state_from_the_bound_molecule": {"log10_prefactor_per_second_at_250_C": 13.1, "log10_rate_constant_per_second": {"r²SCAN+rVV10": [-3.6, -0.4, 1.8, 3.3], "rev-vdW-DF2": [-2.9, 0.1, 2.2, 3.7], "optB88-vdW": [-2.7, 0.4, 2.4, 3.9], "HSE06-D3(BJ)": [-3.6, -0.4, 1.8, 3.3], "ωB97M-V": [-3.8, -0.5, 1.7, 3.2], "spread": [1.1, 0.9, 0.7, 0.7]}}, "log10_rate_per_site_per_second_if_it_were_the_only_reaction": {"r²SCAN+rVV10": [-17.4, -17.1, -16.9, -16.8], "rev-vdW-DF2": [-18.1, -17.7, -17.4, -17.2], "optB88-vdW": [-14.9, -15.1, -15.2, -15.3], "HSE06-D3(BJ)": [-17.3, -17.0, -16.8, -16.7], "ωB97M-V": [-16.0, -16.0, -16.0, -16.0], "spread": [3.2, 2.6, 2.2, 1.9]}}]}, "run_times": ["placing of the adsorbate's starts, by geometry alone: 3 s on 4 vCPUs (AMD EPYC).", "relaxations with a learned potential, and not DFT, 2 runs (133 atoms): 3 to 58 s each on one shared H100.", "anneals by molecular dynamics, and relaxations with a learned potential, and not DFT, 3 runs (123 to 133 atoms): 44 to 69 s each on one shared H100.", "search for poses with the learned potential PET-MAD-S 1.6.0 and D3 (133 atoms): 1,786 s on 16 vCPUs (AMD EPYC).", "r²SCAN+rVV10 relaxation, with the learned potential PET-MAD choosing the steps, 13 runs (111 to 133 atoms): 35 to 115 s each on 16 vCPUs (AMD EPYC, Intel Xeon).", "r²SCAN+rVV10 single point, with a search for lower electronic states, 14 runs (111 to 133 atoms): 37 to 153 s each on 16 vCPUs (AMD EPYC, Intel Xeon).", "r²SCAN+rVV10 relaxation of a molecule in the DFT code, with the learned potential PET-MAD choosing the steps, 2 runs (10 to 22 atoms): 23 to 37 s each on 8 vCPUs (AMD EPYC).", "r²SCAN+rVV10 single point of a molecule in the DFT code, with a search for lower electronic states, 2 runs (10 to 22 atoms): 38 to 70 s each on 8 vCPUs (AMD EPYC, Intel Xeon).", "search for the step's paths with the learned potential PET-MAD and D3(BJ), 2 runs (133 atoms): 5,131 to 6,148 s each on 16 vCPUs (Intel Xeon).", "first guesses at the step's saddles with the learned potential PET-MAD and D3(BJ), 2 runs (133 atoms): 390 to 450 s each on 16 vCPUs (Intel Xeon).", "searches for saddles and their ends with a learned potential, and not DFT, 6 runs (133 atoms): 28 to 424 s each on one shared H100.", "turning groups about their bonds, with no energies, 2 runs: 1 s each on 4 vCPUs (AMD EPYC).", "checks of the proposed structures with the learned potential PET-MAD and D3(BJ), 2 runs (133 atoms): 280 to 290 s each on 8 vCPUs (AMD EPYC).", "r²SCAN+rVV10 search for saddles and their ends in the DFT code, with the learned potential PET-MAD choosing the steps, 3 runs (133 atoms): 824 to 3,358 s each on 16 vCPUs (AMD EPYC).", "rev-vdW-DF2 single point of a molecule in the DFT code, with a search for lower electronic states, 2 runs (10 to 22 atoms): 22 to 49 s each on 8 vCPUs (AMD EPYC, Intel Xeon).", "optB88-vdW single point of a molecule in the DFT code, with a search for lower electronic states, 2 runs (10 to 22 atoms): 17 to 22 s each on 8 vCPUs (AMD EPYC).", "HSE06-D3(BJ) single point of a molecule in the DFT code, with a search for lower electronic states (22 atoms): 11 s on one H200.", "ωB97M-V single point of a molecule in the DFT code, with a search for lower electronic states (22 atoms): 17 s on one H200.", "HSE06-D3(BJ) single point of a molecule in the DFT code, with a search for lower electronic states (10 atoms): 18 s on 8 vCPUs (AMD EPYC).", "ωB97M-V single point of a molecule in the DFT code, with a search for lower electronic states (10 atoms): 152 s on 8 vCPUs (Intel Xeon).", "rev-vdW-DF2 single point, with a search for lower electronic states, 3 runs (111 to 133 atoms): 29 to 73 s each on 16 vCPUs (AMD EPYC, Intel Xeon).", "optB88-vdW single point, with a search for lower electronic states, 3 runs (111 to 133 atoms): 49 to 158 s each on 16 vCPUs (AMD EPYC, Intel Xeon).", "HSE06-D3(BJ) single point, with a search for lower electronic states, 2 runs (111 to 133 atoms): 15 to 25 s each on one H200.", "ωB97M-V single point, with a search for lower electronic states, 2 runs (111 to 133 atoms): 26 to 27 s each on one H200.", "rev-vdW-DF2 single points on 4 structures in the DFT code, with a search for lower electronic states (133 atoms): 138 s on 16 vCPUs (AMD EPYC).", "optB88-vdW single points on 4 structures in the DFT code, with a search for lower electronic states (133 atoms): 134 s on 16 vCPUs (AMD EPYC).", "HSE06-D3(BJ) single points on 4 structures in the DFT code, with a search for lower electronic states (133 atoms): 63 s on one H200.", "ωB97M-V single points on 4 structures in the DFT code, with a search for lower electronic states (133 atoms): 87 s on one H200.", "rev-vdW-DF2 single points on 3 structures in the DFT code, with a search for lower electronic states (133 atoms): 98 s on 16 vCPUs (AMD EPYC).", "optB88-vdW single points on 3 structures in the DFT code, with a search for lower electronic states (133 atoms): 102 s on 16 vCPUs (AMD EPYC).", "HSE06-D3(BJ) single points on 3 structures in the DFT code, with a search for lower electronic states (133 atoms): 41 s on one H200.", "ωB97M-V single points on 3 structures in the DFT code, with a search for lower electronic states (133 atoms): 72 s on one H200.", "r²SCAN+rVV10 force constants by finite differences in the DFT code, 13 runs (111 to 133 atoms): 107 to 2,018 s each on 16 vCPUs (AMD EPYC, Intel Xeon).", "r²SCAN+rVV10 force constants by finite differences in the DFT code, 2 runs (10 to 22 atoms): 205 to 930 s each on 8 vCPUs (AMD EPYC).", "HSE06-D3(BJ) single point, with a search for lower electronic states (133 atoms): 410 s on 16 vCPUs (Intel Xeon).", "ωB97M-V single point, with a search for lower electronic states (133 atoms): 437 s on 16 vCPUs (AMD EPYC)."]}